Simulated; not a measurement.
{"formula": "TmNiBi", "space_group": "F-43m", "property": "surface energy and band edges", "of": {"face": "(1 1 0)", "termination": "TmNiBi, with TmNiBi at 2.25 Å beneath it as cut"}, "method": {"name": "r²SCAN on a slab, with HSE06 for the band edges that are marked so", "program": "our DFT code", "known_error": "In our tests on ten faces, ionisation energies were on average 0.4 eV off in HSE06 and 0.8 in r²SCAN, and up to 1.1 and 1.7 too low (MgO), and seven faces' affinities 0.3 and 0.4 eV off on average, and up to 0.9 and 1.2; the surface energy is untested."}, "notes": ["The slab has no spin, so any moment that Ni would take up at the face is left out.", "The band edges given are the crystal's own.", "The surface stress is rough: in our test on one face of a metal, it went from 0.8 to 1.9 N/m with the mesh and the thickness.", "The cut breaks 13.9 Tm–Bi (3.19 Å), 7.0 Ni–Bi (2.76 Å) and 7.0 Tm–Ni (2.76 Å) bonds per nm², for the two new faces together.", "The band edges leave out the 4f levels of Tm, which may really lie in the gap and set the ionisation energy or the affinity.", "The slab is bare and stoichiometric. A learned potential (PET-OMat) chose its cut and starting positions, from which r²SCAN relaxed it, with its middle held. A reconstruction may have been missed.", "The remaining notes are on the crystal's structure and ground state.", "Tm is calculated as trivalent, with its 4f electrons held in the core, so their moment and levels are left out. Its PAW file is pslibrary's, regenerated with an added f projector that was set by agreement with VASP.", "Tm's empty 4f level may really lie below the conduction band, and narrow the gap.", "Without spin–orbit coupling, the gap in r²SCAN of a compound of Pb, Bi or Po can be far wider than the real one, as it is in PbTe and Bi₂Te₃.", "The ground state's values with spin–orbit coupling are our DFT code's without it, plus the changes that VASP finds in r²SCAN, since our DFT code can't add it with our PAW files that hold 4f electrons in the core."], "caution": "Some of these results are doubtful; see the notes after them.", "structure": {"cell": {"a": 6.37}, "sites": [["Tm", "4a", 0, 0, 0], ["Ni", "4c", 0.25, 0.25, 0.25], ["Bi", "4b", 0.5, 0.5, 0.5]], "relaxed_in": "r²SCAN", "starting_structure": "a calculated one from the Materials Project", "slab": {"atoms": 30, "thickness_A": 22.5, "surface_cell": {"a": 4.5, "b": 6.37, "gamma": 90.0}}}, "values": {"surface_energy_J_per_m2": 1.26, "ionisation_energy_eV": 3.65, "electron_affinity_eV": 3.39, "ionisation_energy_hse06_eV": 3.6, "electron_affinity_hse06_eV": 3.34, "work_function_eV": 3.56, "gap_at_face_eV": 0.0, "tensile_surface_stress_averaged_over_directions_N_per_m": 1.1, "outer_atoms_move_out_from_slab_middle_A": {"Bi": 0.19, "Tm": -0.1, "Ni": -0.2}}, "ground_state": {"method": "r²SCAN", "program": "our DFT code", "energy_above_hull_meV_per_atom": 0, "magnetic_order_without_4f_moments": "none"}, "notes_on_the_results": {"notes": ["The face has states of its own at the Fermi level. Moments or a larger reconstruction could open a gap and lower the energy.", "HSE06 was run on a mesh that is coarse for a slab with no gap, so its band edges are less sure.", "The values leave out spin–orbit coupling, which takes the crystal's gap from 0.26 to 0.21 eV, and can move both band edges.", "The remaining notes are on the crystal's structure and ground state.", "The ground state's band edges weren't searched for again with spin–orbit coupling, so its gap with that may be too wide."]}, "run_times": {"this_property": ["The learned potential PET-OMat, first guess at the structure, which DFT may not use (3 atoms): 9 s on 4 vCPUs (AMD EPYC).", "The learned potential PET-OMat, screening and relaxations of candidate slabs, 3 runs (at most 128 atoms): from 17 s (1 face) to 68 s (8 faces) on 16 vCPUs (Intel Xeon), summing to 1.8 min.", "Our DFT code, r²SCAN relaxation in a fixed cell, 11 runs (cell with vacuum): from 15 s (12 atoms, 64 k-points, 4 steps) to 77 s (42 atoms, 36 k-points, 4 steps) on 16 vCPUs (AMD EPYC), summing to 5.9 min.", "Our DFT code, r²SCAN relaxation in a fixed cell (12 atoms, 25 k-points, cell with vacuum, 4 steps): 25 s on 4 vCPUs (AMD EPYC).", "Our DFT code, r²SCAN single point, 9 runs (cell with vacuum): from 25 s (18 atoms, 144 k-points) to 88 s (42 atoms, 81 k-points) on 16 vCPUs (AMD EPYC), summing to 6.9 min.", "Our DFT code, r²SCAN single point, 13 runs: from 12 s (3 atoms, 539 k-points) to 88 s (3 atoms, 3,132 k-points) on 4 vCPUs, summing to 10 min.", "Our DFT code, r²SCAN single point with band energies, 3 runs (cell with vacuum): from 44 s (21 atoms, 144 k-points, bands at 28 k-points) to 1.7 min (42 atoms, 81 k-points, bands at 16 k-points) on 16 vCPUs (AMD EPYC), summing to 4.1 min.", "Our DFT code, r²SCAN single point with band energies, 2 runs (3 atoms, bands at 1 k-point): 5 s (6×6×6 k-mesh) and 5 s (7×7×7 k-mesh) on 4 vCPUs (AMD EPYC).", "Our DFT code, HSE06 single point, 5 runs: from 12 s (3 atoms, 6×6×6 k-mesh) to 36 min (30 atoms, 16 k-points, cell with vacuum) on 16 vCPUs (AMD EPYC), summing to 67 min.", "Our DFT code, HSE06 single point with band energies (3 atoms, 6×6×6 k-mesh, bands at 2 k-points): 23 s on 16 vCPUs (AMD EPYC).", "Together these used 24 vCPU-hours.", "These runs were for 4 cuts of its faces together."]}}